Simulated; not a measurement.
{"subject": "BAs with Ge on 6.25% of the B sites (2.3×10²¹ cm⁻³)", "series": ["Dopants on 6.25% of the B sites of BAs (2.3×10²¹ cm⁻³)", "Ge on B in BAs"], "host": {"name": "BAs", "space_group": "F-43m", "conventional_vectors_ang": {"a": [4.784, 0.0, 0.0], "b": [0.0, 4.784, 0.0], "c": [0.0, 0.0, 4.784]}, "about": "Its lattice was relaxed beforehand in our DFT code, with r²SCAN.", "conduction_edge_at": "0.80 of the way from Γ to X", "valence_edge_at": "Γ"}, "cell": {"about": "One neutral dopant in a periodic cell with the undoped lattice, so the dopants form an ordered array, all of them substitutional, with no pairs, clusters or compensating defects. It doesn't show whether so much can be dissolved, or how much of it would be active in a real sample. In particular, one neutral dopant can't form a negative DX centre by taking another's electron.", "formula": "B15As16Ge", "nearest_dopants_apart_ang": 8.3, "vectors_ang": [[-4.784, 4.784, 4.784], [4.784, -4.784, 4.784], [4.784, 4.784, -4.784]]}, "structure": {"method": "r²SCAN in VASP 6.6.1 (our patched build), on a k-mesh of 4×4×4, shifted off Γ, with our own optimiser. PBEsol first relaxed 6 starts with no symmetry in a cell of 64 atoms: the dopant on its site, with its neighbours moved out or in, with a bond broken in either of two ways, and shaken. r²SCAN then relaxed the lowest few there, each with the symmetry that it nearly had, and the best once more with no symmetry and a bond stretched. The lowest, and up to three others that might be lower at this concentration, were then relaxed in this cell. A form with less symmetry is taken only if it's lower by about 0.03 eV. In r²SCAN, a dopant whose valence differs from the replaced atom's began with a moment, and unless one is given lost it, or was lower without it. A hybrid's own relaxation, which wasn't run, might trap a carrier that this leaves free. On a k-mesh of 6×6×6, shifted off Γ, the best form's forces were large, so it was relaxed again there.", "site": "B site, beside 4 As", "point_group": "-43m", "keeps_the_site's_symmetry": true, "dopant's_move_ang": 0.0, "bonds_ang": ["As 2.321", "As 2.321", "As 2.321", "As 2.321"], "the_replaced_atom's_bonds_ang": ["As 2.072", "As 2.072", "As 2.072", "As 2.072"], "atoms_near_the_dopant_ang": ["Ge 0.000 0.000 0.000", "As 1.340 -1.340 -1.340", "As -1.340 1.340 -1.340", "As -1.340 -1.340 1.340", "As 1.340 1.340 1.340", "B 0.003 -2.429 2.429", "B 0.003 2.429 -2.429", "B -2.429 0.003 2.429", "B 2.429 2.429 -0.003", "B 2.429 -0.003 2.429", "B -2.429 2.429 0.003", "B -0.003 2.429 2.429", "B -0.003 -2.429 -2.429", "B 2.429 0.003 -2.429", "B 2.429 -2.429 0.003", "B -2.429 -0.003 -2.429", "B -2.429 -2.429 -0.003", "As -1.177 1.177 3.591", "As -1.177 -1.177 -3.591", "As -1.177 -3.591 -1.177", "As -1.177 3.591 1.177", "As 1.177 -3.591 1.177", "As -3.591 -1.177 -1.177", "As 1.177 1.177 -3.591", "As 3.591 1.177 -1.177", "As 3.591 -1.177 1.177", "As 1.177 -1.177 3.591", "As -3.591 1.177 1.177", "As 1.177 3.591 -1.177"]}, "lattice_strain": {"method": "r²SCAN in VASP 6.6.1 (our patched build): the doped cell's stress, less the undoped cell's and corrected for the plane waves' cutoff and the forces left on its atoms, over the host's stiffness. This is the strain that would free the cell, to first order, averaged over the dopant's orientations. It includes the free carriers' own effect. The bands below are at the undoped lattice, and the gap's further change is the undoped host's under this strain, in r²SCAN.", "known_error": "Against measured lattices, for 17 dopants in Si, Ge, diamond, GaAs, GaSb and two oxides, the median error in the strain over the dopants' density was 0.25 Å³, or 9%, with every sign right, which passed our check. In those oxides, Nb's in SrTiO₃ was 1% too large, and Sn's in In₂O₃ 37% too small. It has no layered host.", "mean_linear_strain_percent": 1.185, "linear_strain_over_the_dopants'_density_ang3": 5.19, "gap's_further_change_eV": 0.037}, "bands": {"method": "Each method is a self-consistent run in VASP 6.6.1 (our patched build) on the structure above, with a Gaussian smearing of 0.08 eV and no spin–orbit coupling. Our own script unfolds its orbitals by projecting them on the host's Bloch states. A doped cell's band edge is where most of the weight of the host's edge state has gone, so the dopant's own states may lie in the gap beyond it. Where the dopant splits degenerate states, an edge or valley is the mean of those that fold onto one k-point of the cell. Changes are from the same cell with no dopant, and an edge's own shift is against the mean potential at the cores of the host's atoms beyond the dopant's neighbours. A share on an atom is that of the weight within all the atoms' spheres. Carriers count as free where over half of their orbital (or 35%, if that gives a whole number of them) lies on the host's few states nearest the edge, or nearly all on its nearest dozen, and the edge itself holds some. Two filled orbitals that share one such state evenly count as one. The plane waves reach 430 eV, with the PAW files As_GW, B_GW and Ge_d_GW. The undoped host's Fermi surface for that many carriers comes from fine k-meshes of its primitive cell, in the same method, at 0 K, and gives the rigid bands' values. The unfolded band's shift and slope at 4 pairs of k-points then give the values with the dopant, and those with the same carriers in a uniform background in its place. Those points lie away from the array's Bragg planes, on HSE06's surface for the nearest of 0.5, 1, 2 or 3 carriers in the cell. An ordered array also slows an orbital just by mixing in the host's states that it folds nearby, as a random alloy wouldn't. So the slope is divided by that which the same mixture of up to 14 of the nearest would have in the rigid bands. The Fermi level and the edges keep the array's repulsion between those states, except among nearly level ones, whose mean is taken. The optical mass is ne²/ε₀ωp², with ωp unscreened, so a measured plasma edge lies lower by about √ε∞. It has no enhancement by phonons. None of these functionals has the carriers' dynamical screening, which narrows a real doped crystal's gap, and only the hybrid has part of their exchange.", "known_error": "The masses missed our check against measured plasma energies: for 10 pairs of host and dopant, HSE06's median error was 32%, and the meta-GGAs' 19 to 34%. In HSE06, Mo in In₂O₃ got no mass, and counts as a miss. P in Ge was within 1%, Sn in In₂O₃ about 10% too light, C in GaAs 45% too heavy, and Nb in SrTiO₃ 65% too light. Two labs' masses for Al in ZnO themselves differ by a factor of 1.8. The rise of the absorption edge, or of the Fermi level over the valence edge, missed our check: for 10 donors in oxides and GaN, HSE06's was always above the measured one, by a median of 0.24 eV, or 82%, and the meta-GGAs' by 0.23 to 0.29 eV. It had the right order in 39 of the 41 pairs of one lab's samples that differ by over 0.05 eV. The gap's narrowing by carriers missed our check: for Si in β-Ga₂O₃ and Zn in GaAs, HSE06 gave only about 12% of that inferred from measurements, and the meta-GGAs about 5%. In our tests on F in ZnO and Al in Si, a cutoff of 620 eV with finer grids moved the meta-GGAs' change of gap, Fermi level and mass by at most 1%. For Al in 54 atoms of Si, a finer k-mesh moved HSE06's by 3%, 1% and under 1%. The array's shape matters. For 147 dopants in two shapes of cell, scaled to one concentration, r²SCAN's change of gap differed by a median of 0.012 eV (28% of it), and for one in ten by over 0.04 eV, or more than its own size. Between two shapes of cell, for 120 donors and acceptors in r²SCAN, the dopant's effect on the Fermi level differed by a median of 0.006 eV (2% of its depth), and for one in ten by over 0.04 eV (9%). Its effect on the mass differed by under 4% of the mass for nine in ten.", "HSE06, a screened hybrid": {"k_mesh": "3×3×3, through Γ", "spin": "It was run without spin.", "outcome": "Each dopant gives 1 free electron to the host's conduction band, or 2.3×10²¹ cm⁻³.", "undoped_gap_eV": 1.825, "gap_change_eV": -0.206, "conduction_edge": {"shift_eV": -0.26, "weight_kept_percent": 95, "on_the_dopant_percent": 9.3}, "valence_edge": {"shift_eV": -0.055, "weight_kept_percent": 98, "on_the_dopant_percent": 4.1}, "free_electrons": {"with_the_dopant": {"fermi_level_above_the_conduction_edge_eV": 0.453, "fermi_level_above_the_valence_edge_eV": 2.073, "optical_mass_in_electron_masses": 0.384, "unscreened_plasma_energy_eV": 2.86}, "undoped_in_a_uniform_background": {"gap_change_eV": -0.066, "fermi_level_above_the_conduction_edge_eV": 0.459, "optical_mass_in_electron_masses": 0.384, "unscreened_plasma_energy_eV": 2.86}, "undoped_with_rigid_bands": {"fermi_level_above_the_conduction_edge_eV": 0.45, "optical_mass_in_electron_masses": 0.391, "unscreened_plasma_energy_eV": 2.84, "states_at_the_fermi_level_per_eV_cm3": 9.2e+21}}, "band_at_the_fermi_surface": {"slope_over_the_undoped_band's": 1.02, "at_each_pair_of_k_points": [1.0, 1.02, 1.02, 1.02], "with_only_the_seven_nearest_put_down_to_the_array": 1.01, "with_the_array's_own_slowing": 0.96, "weight_kept_percent": 88, "on_the_dopant_percent": 9.9, "mostly_in_its_shell": "s", "on_the_replaced_atom_when_undoped_percent": 2.8}, "notes": ["The dopant's effect on the Fermi level's depth is uncertain. Against the uniform background it's -0.01 eV by the sampled k-points, but -0.08 eV by the two cells' own k-meshes, of a depth of 0.45 eV."]}, "r²SCAN, a meta-GGA": {"k_mesh": "6×6×6, shifted off Γ", "spin": "It was run without spin.", "outcome": "Each dopant gives 1 free electron to the host's conduction band, or 2.3×10²¹ cm⁻³.", "undoped_gap_eV": 1.368, "gap_change_eV": -0.148, "conduction_edge": {"shift_eV": -0.209, "weight_kept_percent": 95, "on_the_dopant_percent": 9.0}, "valence_edge": {"shift_eV": -0.061, "weight_kept_percent": 98, "on_the_dopant_percent": 4.1}, "free_electrons": {"with_the_dopant": {"fermi_level_above_the_conduction_edge_eV": 0.437, "fermi_level_above_the_valence_edge_eV": 1.657, "optical_mass_in_electron_masses": 0.402, "unscreened_plasma_energy_eV": 2.8}, "undoped_in_a_uniform_background": {"gap_change_eV": -0.019, "fermi_level_above_the_conduction_edge_eV": 0.442, "optical_mass_in_electron_masses": 0.402, "unscreened_plasma_energy_eV": 2.8}, "undoped_with_rigid_bands": {"fermi_level_above_the_conduction_edge_eV": 0.44, "optical_mass_in_electron_masses": 0.402, "unscreened_plasma_energy_eV": 2.8, "states_at_the_fermi_level_per_eV_cm3": 9.4e+21}, "rigid_bands'_change_with_spin_orbit_coupling": {"fermi_level's_depth_eV": 0.0, "optical_mass_percent": 0}}, "band_at_the_fermi_surface": {"slope_over_the_undoped_band's": 1.0, "at_each_pair_of_k_points": [0.98, 1.0, 1.0, 1.01], "with_only_the_seven_nearest_put_down_to_the_array": 1.0, "with_the_array's_own_slowing": 0.95, "weight_kept_percent": 88, "on_the_dopant_percent": 9.5, "mostly_in_its_shell": "s", "on_the_replaced_atom_when_undoped_percent": 2.8}, "notes": ["The dopant's effect on the Fermi level's depth is uncertain, as another method's note shows."]}, "TASK, a meta-GGA made for band gaps": {"k_mesh": "6×6×6, shifted off Γ", "spin": "It was run without spin.", "outcome": "Each dopant gives 1 free electron to the host's conduction band, or 2.3×10²¹ cm⁻³.", "undoped_gap_eV": 1.579, "gap_change_eV": -0.176, "conduction_edge": {"shift_eV": -0.231, "weight_kept_percent": 94, "on_the_dopant_percent": 9.3}, "valence_edge": {"shift_eV": -0.055, "weight_kept_percent": 98, "on_the_dopant_percent": 3.9}, "free_electrons": {"with_the_dopant": {"fermi_level_above_the_conduction_edge_eV": 0.462, "fermi_level_above_the_valence_edge_eV": 1.866, "optical_mass_in_electron_masses": 0.385, "unscreened_plasma_energy_eV": 2.86}, "undoped_in_a_uniform_background": {"gap_change_eV": -0.04, "fermi_level_above_the_conduction_edge_eV": 0.468, "optical_mass_in_electron_masses": 0.385, "unscreened_plasma_energy_eV": 2.86}, "undoped_with_rigid_bands": {"fermi_level_above_the_conduction_edge_eV": 0.464, "optical_mass_in_electron_masses": 0.386, "unscreened_plasma_energy_eV": 2.85, "states_at_the_fermi_level_per_eV_cm3": 8.9e+21}}, "band_at_the_fermi_surface": {"slope_over_the_undoped_band's": 1.0, "at_each_pair_of_k_points": [0.98, 1.0, 1.01, 1.01], "with_only_the_seven_nearest_put_down_to_the_array": 1.0, "with_the_array's_own_slowing": 0.95, "weight_kept_percent": 87, "on_the_dopant_percent": 9.8, "mostly_in_its_shell": "s", "on_the_replaced_atom_when_undoped_percent": 2.8}, "notes": ["The dopant's effect on the Fermi level's depth is uncertain, as another method's note shows."]}, "LAK, a meta-GGA made for gaps and bonding": {"k_mesh": "6×6×6, shifted off Γ", "spin": "It was run without spin.", "outcome": "Each dopant gives 1 free electron to the host's conduction band, or 2.3×10²¹ cm⁻³.", "undoped_gap_eV": 1.719, "gap_change_eV": -0.165, "conduction_edge": {"shift_eV": -0.217, "weight_kept_percent": 94, "on_the_dopant_percent": 9.1}, "valence_edge": {"shift_eV": -0.052, "weight_kept_percent": 98, "on_the_dopant_percent": 4.2}, "free_electrons": {"with_the_dopant": {"fermi_level_above_the_conduction_edge_eV": 0.434, "fermi_level_above_the_valence_edge_eV": 1.987, "optical_mass_in_electron_masses": 0.417, "unscreened_plasma_energy_eV": 2.75}, "undoped_in_a_uniform_background": {"gap_change_eV": -0.019, "fermi_level_above_the_conduction_edge_eV": 0.437, "optical_mass_in_electron_masses": 0.418, "unscreened_plasma_energy_eV": 2.75}, "undoped_with_rigid_bands": {"fermi_level_above_the_conduction_edge_eV": 0.436, "optical_mass_in_electron_masses": 0.418, "unscreened_plasma_energy_eV": 2.74, "states_at_the_fermi_level_per_eV_cm3": 9.3e+21}}, "band_at_the_fermi_surface": {"slope_over_the_undoped_band's": 1.0, "at_each_pair_of_k_points": [0.98, 1.0, 1.0, 1.01], "with_only_the_seven_nearest_put_down_to_the_array": 1.0, "with_the_array's_own_slowing": 0.95, "weight_kept_percent": 88, "on_the_dopant_percent": 9.5, "mostly_in_its_shell": "s", "on_the_replaced_atom_when_undoped_percent": 2.7}, "notes": ["The dopant's effect on the Fermi level's depth is uncertain, as another method's note shows."]}, "agreement": "The methods agree on the number of free carriers. At the undoped lattice the gap narrows in HSE06, r²SCAN, TASK and LAK. Against the rigid bands', the optical mass changes by no more than 8% in HSE06, r²SCAN, TASK and LAK."}, "run_times": ["PBEsol relaxation of a doped cell in VASP, 6 runs (64 atoms): 155 to 308 s each on 8 vCPUs (AMD EPYC, Intel Xeon).", "r²SCAN relaxation of a doped cell in VASP (64 atoms): 377 s on 16 vCPUs (AMD EPYC).", "r²SCAN relaxation of a doped cell in VASP (64 atoms): 812 s on 32 vCPUs (Intel Xeon).", "r²SCAN relaxation of a doped cell in VASP, 2 runs (32 atoms): 193 to 317 s each on 8 vCPUs (AMD EPYC).", "r²SCAN bands of the doped cell in VASP, 2 runs (32 atoms): 195 to 341 s each on 8 vCPUs (AMD EPYC).", "r²SCAN stress of the doped cell in VASP, 2 runs (32 atoms): 289 to 365 s each on 8 vCPUs (AMD EPYC).", "r²SCAN stress of the undoped cell in VASP (32 atoms): 410 s on 8 vCPUs (AMD EPYC).", "r²SCAN bands of the undoped cell in VASP (32 atoms): 343 s on 8 vCPUs (AMD EPYC).", "r²SCAN bands of the undoped cell with carriers in a uniform background in VASP (32 atoms): 365 s on 8 vCPUs (AMD EPYC).", "TASK bands of the doped cell in VASP (32 atoms): 283 s on 8 vCPUs (AMD EPYC).", "TASK bands of the undoped cell in VASP (32 atoms): 321 s on 8 vCPUs (AMD EPYC).", "TASK bands of the undoped cell with carriers in a uniform background in VASP (32 atoms): 250 s on 8 vCPUs (AMD EPYC).", "LAK bands of the doped cell in VASP (32 atoms): 384 s on 8 vCPUs (AMD EPYC).", "LAK bands of the undoped cell in VASP (32 atoms): 361 s on 8 vCPUs (Intel Xeon).", "LAK bands of the undoped cell with carriers in a uniform background in VASP (32 atoms): 307 s on 8 vCPUs (AMD EPYC).", "HSE06 bands of the doped cell in VASP (32 atoms): 670 s on 32 vCPUs (Intel Xeon).", "HSE06 bands of the undoped cell in VASP (32 atoms): 503 s on 32 vCPUs (AMD EPYC).", "HSE06 bands of the undoped cell with carriers in a uniform background in VASP (32 atoms): 619 s on 32 vCPUs (AMD EPYC)."]}